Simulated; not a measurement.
{"formula": "Y6SeO12", "space_group": "R-3", "property": "Seebeck coefficient against doping and temperature", "of": {"carriers": "holes"}, "method": {"name": "Boltzmann equation at a constant relaxation time, on HSE06's bands with spin–orbit coupling, as our own script fitted them to its levels and r²SCAN's", "program": "The DFT code and BoltzTraP2 26.3.1", "known_error": "In our only tests with gaps over 1 eV in r²SCAN, on three oxides and TiCoSb, whose gaps reach 2.2 eV, it fell short of all 14 measured coefficients, typically by a third."}, "notes": ["BoltzTraP2 interpolated the bands from 156 k-points that symmetry leaves distinct, and misses further points near the edges by about 2 meV.", "Each mass is that of one parabolic band with as many holes and the same conductivity or Seebeck coefficient.", "The values without an axis are for grains of all orientations side by side.", "While one sign of carrier conducts, the coefficient depends on how the relaxation time changes with energy, and not on its length. The second set of values has scattering in proportion to the density of states, which in doped crystals missed measurements by more, nearly always falling short, and sometimes had the wrong sign.", "Doping only moves the Fermi level in the static crystal's bands, which is crude at 10²¹ per cm³. Phonon drag and polarons are left out, and whether the crystal can be so doped or so heated isn't calculated.", "The remaining notes are on the crystal's structure and ground state.", "The gap in r²SCAN is typically 20 to 30% too narrow, by our tests."], "caution": "Some of these results are doubtful; see the notes after them.", "values": {"net_doping_per_cm3": [1e+18, 1e+19, 1e+20, 1e+21], "seebeck_coefficient_microvolt_per_K": {"300 K": [757, 559, 361, 169], "600 K": [822, 623, 425, 228], "900 K": [852, 654, 456, 257]}, "seebeck_coefficient_with_scattering_by_density_of_states_microvolt_per_K": {"300 K": [706, 508, 311, 128], "600 K": [809, 611, 413, 222], "900 K": [858, 660, 462, 267]}, "seebeck_coefficient_by_axis_microvolt_per_K": {"a": {"300 K": [758, 560, 362, 169], "600 K": [819, 620, 422, 224], "900 K": [846, 647, 449, 250]}, "c": {"300 K": [754, 556, 358, 167], "600 K": [837, 639, 441, 247], "900 K": [882, 684, 486, 290]}}, "conductivity_over_relaxation_time_1e18_per_ohm_m_s": {"300 K": [0.0065, 0.065, 0.64, 5.5], "600 K": [0.0039, 0.039, 0.39, 3.6], "900 K": [0.003, 0.03, 0.3, 2.8]}, "conductivity_over_relaxation_time_by_axis_1e18_per_ohm_m_s": {"a": {"300 K": [0.0082, 0.082, 0.8, 6.9], "600 K": [0.0049, 0.049, 0.49, 4.5], "900 K": [0.0036, 0.036, 0.36, 3.4]}, "c": {"300 K": [0.003, 0.03, 0.3, 2.5], "600 K": [0.0019, 0.019, 0.19, 1.8], "900 K": [0.0016, 0.016, 0.16, 1.6]}}, "fermi_level_below_the_valence_band_top_eV": {"300 K": [-0.18, -0.12, -0.06, 0.01], "600 K": [-0.41, -0.29, -0.17, -0.04], "900 K": [-0.65, -0.47, -0.29, -0.11]}, "conductivity_mass_in_electron_masses": {"300 K": [4.4, 4.4, 4.4, 5.2], "600 K": [7.2, 7.2, 7.3, 7.8], "900 K": [9.5, 9.5, 9.5, 10]}, "seebeck_mass_in_electron_masses": {"300 K": [7.7, 7.7, 7.7, 7.3], "600 K": [6.4, 6.4, 6.3, 6.1], "900 K": [5.4, 5.4, 5.3, 5.2]}, "highest_power_factor_over_relaxation_time_1e10_W_per_m_K2_s": {"300 K": 16, "600 K": 19, "900 K": 19}, "doping_at_that_power_factor_per_cm3": {"300 K": 8e+20, "600 K": 1e+21, "900 K": 1e+21}, "seebeck_coefficient_at_that_power_factor_microvolt_per_K": {"300 K": 187, "600 K": 228, "900 K": 257}, "gap_of_these_bands_eV": 3.92}, "structure": {"cell": {"a": 9.664, "c": 9.29}, "sites": [["Y", "18f", 0.045, 0.2554, 0.6456], ["Se", "3a", 0, 0, 0], ["O", "18f", 0.0337, 0.2266, 0.4033], ["O", "18f", 0.0436, 0.1772, 0.8925]], "relaxed_in": "r²SCAN", "starting_structure": "a guess, made by putting other elements into another crystal's structure, and relaxing or resizing it with learned potentials"}, "ground_state": {"method": "r²SCAN", "program": "dft", "energy_above_hull_meV_per_atom": 8, "magnetic_order": "none"}, "notes_on_the_results": {"notes": ["The bands are r²SCAN's, corrected by a fit to HSE06's own levels at 36 k-points. Near the edges the fit misses a point that is left out of it by about 3 meV, on average.", "The bands have a gap of 3.92 eV, against a gap of 2.76 eV in r²SCAN with spin–orbit coupling.", "Within 0.3 eV of their top, the valence bands have maxima at a point near k = (0.43, −0.38, 0.27) (6 valleys), at a point near k = (0.28, 0.28, 0.05) (3 valleys, 0.09 eV lower) and at Γ (one valley, 0.19 eV lower). Here k is in the reciprocal axes of the conventional cell. Valleys with a barrier of under 15 meV between them count as one.", "The highest power factor is sought among the dopings of 10¹⁷ to 10²¹ per cm³ that give the coefficient the carriers' own sign, and leave the Fermi level within 0.5 eV of the gap. At 600 and 900 K it is still rising at one of those limits."]}, "run_times": {"this_property": ["r²SCAN+SOC single point with band energies, 5 runs (19 atoms, 54 k-points): from 12 s (bands at 26 k-points) to 53 s (bands at 69 k-points) on 16 vCPUs, summing to 2.7 min.", "Gaussian-process model of a hybrid's correction to the bands, 3 runs: 1 s each on 4 vCPUs (AMD EPYC), summing to 3 s.", "HSE06+SOC single point with band energies, 4 runs (19 atoms, 3×3×3 k-mesh, light settings): from 90 s to 2.9 min (both of those: bands at 9 k-points) on 32 vCPUs (Intel Xeon), summing to 8.4 min.", "BoltzTraP2, band interpolation and Boltzmann transport (19 atoms, 13 bands, 156 irreducible k-points): 4 s on 4 vCPUs (AMD EPYC).", "BoltzTraP2, band interpolation and search for valleys (19 atoms, 13 bands, 156 irreducible k-points): 2 s on 4 vCPUs (AMD EPYC).", "Together these used 5.2 vCPU-hours."]}}